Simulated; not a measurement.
{"series": "Exchange of Cp in TiCp2Me2 with a co-reactant, in the gas", "what_changes": "the co-reactant", "about": "These values are gathered from the members' own records, and the series may have further members that aren't given here. A pair of members is compared in the methods that have both. The methods disagree on it if two put it in opposite orders, each by more than any stated margin, and it's otherwise too close to tell if one is within that margin. Signs are counted likewise. A percentage is null where the mean size is within the margin. Agreement between methods doesn't show that they're right.", "quantities": [{"quantity": "the reaction's enthalpy at 298 K, in kJ/mol", "methods_and_checks": ["Single points, in Gaussian bases, on PBE0-D3(BJ) structures, with shared vibrational and spin–orbit terms. CCSD(T) is in a triple-zeta basis, with MP2's correction to quadruple zeta. A member may never have been made. The check that follows covers only the members that are marked as within it. On 30 measured exchange enthalpies (nearly all the mean, per ligand, of replacing all of a centre's halides, methyls or hydrides with HF or water), ωB97M-V is off by a mean of 5 kJ/mol (11%), and passes the marks that were set beforehand."], "members": [{"member": "H2, which leaves H on the centre and gives H–Cp", "ωB97M-V": 160.5, "PBE0-D3(BJ)": 161.3, "r²SCAN-D4": 167.5, "ωB97M(2)": 189.2, "CCSD(T)": 182.9}, {"member": "HF, which leaves F on the centre and gives H–Cp", "ωB97M-V": -42.8, "PBE0-D3(BJ)": -39.4, "r²SCAN-D4": -53.7, "ωB97M(2)": -20.1, "CCSD(T)": -21.6}, {"member": "NH3, which leaves NH2 on the centre and gives H–Cp", "ωB97M-V": 69.1, "PBE0-D3(BJ)": 69.9, "r²SCAN-D4": 64.7, "ωB97M(2)": 89.3, "CCSD(T)": 79.8}, {"member": "H2O, which leaves OH on the centre and gives H–Cp", "ωB97M-V": 7.6, "PBE0-D3(BJ)": 10.1, "r²SCAN-D4": -0.9, "ωB97M(2)": 27.3, "CCSD(T)": 21.6}], "agreement": {"margin": 4.0, "all methods": {"on_each_member's_sign": {"agree": 3, "disagree": 0, "too_close_to_tell": 1}, "on_each_pair's_order": {"agree": 6, "disagree": 0}}, "PBE0-D3(BJ) against ωB97M-V": {"on_each_member's_sign": {"agree": 4, "disagree": 0}, "on_each_pair's_order": {"agree": 6, "disagree": 0}, "mean_difference": 1.88, "mean_absolute_difference_as_percent_of_the_mean_size": 2.7, "mean_absolute_difference_in_changes_between_members_as_percent_of_their_mean_size": 1.4}, "r²SCAN-D4 against ωB97M-V": {"on_each_member's_sign": {"agree": 3, "disagree": 0, "too_close_to_tell": 1}, "on_each_pair's_order": {"agree": 6, "disagree": 0}, "mean_difference": -4.2, "mean_absolute_difference_as_percent_of_the_mean_size": 11.0, "mean_absolute_difference_in_changes_between_members_as_percent_of_their_mean_size": 8.6}, "ωB97M(2) against ωB97M-V": {"on_each_member's_sign": {"agree": 4, "disagree": 0}, "on_each_pair's_order": {"agree": 6, "disagree": 0}, "mean_difference": 22.8, "mean_absolute_difference_as_percent_of_the_mean_size": 32.6, "mean_absolute_difference_in_changes_between_members_as_percent_of_their_mean_size": 4.4}, "CCSD(T) against ωB97M-V": {"on_each_member's_sign": {"agree": 4, "disagree": 0}, "on_each_pair's_order": {"agree": 6, "disagree": 0}, "mean_difference": 17.1, "mean_absolute_difference_as_percent_of_the_mean_size": 24.4, "mean_absolute_difference_in_changes_between_members_as_percent_of_their_mean_size": 6.3}}}, {"quantity": "the saddle point's enthalpy over the separate reactants at 298 K, in kJ/mol", "methods_and_checks": ["Single points, in Gaussian bases, on PBE0-D3(BJ) structures, with shared vibrational and spin–orbit terms. CCSD(T) is in a triple-zeta basis, with MP2's correction to quadruple zeta. A member may never have been made. The check that follows covers only the members that are marked as within it. A check on 9 measured activation energies (of β-hydride elimination from alkyls of B, Al and Ga, and of the decay of SiH4, Si2H6 and GeH4) missed its marks, as only 5 gave a saddle in PBE0. With ωB97M-V added for such saddles, 9 of the same cases give one, and ωB97M-V is off by a mean of 10 kJ/mol (6.3%), and most on Si2H6, whose saddle lies under its products. Its changes between like molecules are 83% off, and too few are clear for a verdict. Any complex of the two reactants isn't calculated here. Where a Lewis acid meets a base such as NH3 or H2O, the barrier from their complex can be higher by 100 kJ/mol or more."], "members": [{"member": "H2, which leaves H on the centre and gives H–Cp", "ωB97M-V": 220.4, "PBE0-D3(BJ)": 197.2, "r²SCAN-D4": 199.3, "ωB97M(2)": 234.5, "CCSD(T)": 225.6}, {"member": "HF, which leaves F on the centre and gives H–Cp", "ωB97M-V": 69.1, "PBE0-D3(BJ)": 63.0, "r²SCAN-D4": 46.5, "ωB97M(2)": 87.8, "CCSD(T)": 85.8}, {"member": "NH3, which leaves NH2 on the centre and gives H–Cp", "ωB97M-V": 143.5, "PBE0-D3(BJ)": 125.1, "r²SCAN-D4": 117.9, "ωB97M(2)": 161.7, "CCSD(T)": 153.5}, {"member": "H2O, which leaves OH on the centre and gives H–Cp", "ωB97M-V": 97.9, "PBE0-D3(BJ)": 87.3, "r²SCAN-D4": 74.7, "ωB97M(2)": 115.9, "CCSD(T)": 110.0}], "agreement": {"margin": 4.0, "all methods": {"on_each_member's_sign": {"agree": 4, "disagree": 0}, "on_each_pair's_order": {"agree": 6, "disagree": 0}}, "PBE0-D3(BJ) against ωB97M-V": {"on_each_member's_sign": {"agree": 4, "disagree": 0}, "on_each_pair's_order": {"agree": 6, "disagree": 0}, "mean_difference": -14.6, "mean_absolute_difference_as_percent_of_the_mean_size": 11.0, "mean_absolute_difference_in_changes_between_members_as_percent_of_their_mean_size": 11.8}, "r²SCAN-D4 against ωB97M-V": {"on_each_member's_sign": {"agree": 4, "disagree": 0}, "on_each_pair's_order": {"agree": 6, "disagree": 0}, "mean_difference": -23.1, "mean_absolute_difference_as_percent_of_the_mean_size": 17.4, "mean_absolute_difference_in_changes_between_members_as_percent_of_their_mean_size": 2.8}, "ωB97M(2) against ωB97M-V": {"on_each_member's_sign": {"agree": 4, "disagree": 0}, "on_each_pair's_order": {"agree": 6, "disagree": 0}, "mean_difference": 17.2, "mean_absolute_difference_as_percent_of_the_mean_size": 13.0, "mean_absolute_difference_in_changes_between_members_as_percent_of_their_mean_size": 2.8}, "CCSD(T) against ωB97M-V": {"on_each_member's_sign": {"agree": 4, "disagree": 0}, "on_each_pair's_order": {"agree": 6, "disagree": 0}, "mean_difference": 11.0, "mean_absolute_difference_as_percent_of_the_mean_size": 8.3, "mean_absolute_difference_in_changes_between_members_as_percent_of_their_mean_size": 7.3}}}]}